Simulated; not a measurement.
{"formula": "ZrS2", "space_group": "P-3m1", "property": "the electronic and static permittivities, Born charges and optical vibrations at Γ", "method": {"name": "the dielectric response, starting from the crystal as relaxed in revPBE", "program": "our DFT code", "run_in": "revPBE", "as_run": ["Our DFT code calculated the response to a field and the vibrations at Γ by perturbation theory in revPBE, for the relaxed crystal. The k-mesh may be coarse for the vibrations. It wasn't refined further, since a small error in their forces would change the static permittivity by under 4%."], "by_quantity": ["birefringence: revPBE, of the electrons alone, at long wavelengths; in size", "refractive index: revPBE, of the electrons alone, at long wavelengths"], "in_general": "Perturbation theory gives the electronic permittivity and, except in most magnets, the Born charges. Where it can't take the ground state's functional, another stands in. Harmonic vibrations give the ions' part. Against measurements, r²SCAN's electronic permittivity was typically 5% off (HSE06's 2%), at worst 31% high or 66% low, and the top frequency 3%. Across 120 crystals, r²SCAN's static permittivity was typically 4% off below 20, and 21% above. Our DFT code gives the electrons' response and force constants. A repeat uses VASP. Our own scripts take slopes where runs give only forces or Berry phases, impose symmetry and sum rules, find the modes, and apply Gonze and Lee's formulas."}, "notes": ["Our DFT code calculated the response to a field and the vibrations at Γ by perturbation theory in revPBE, for the relaxed crystal. The k-mesh may be coarse for the vibrations. It wasn't refined further, since a small error in their forces would change the static permittivity by under 4%."], "caution": "Some of these results are doubtful; see the notes after them.", "values": {"electronic_permittivity": 5.84, "static_permittivity": 28.0, "refractive_index": 2.417, "birefringence": 1.266, "lowest_optical_vibration_at_Γ_in_cm⁻¹": 137, "highest_vibration_at_Γ_without_the_longitudinal_shift_in_cm⁻¹": 321, "highest_vibration_at_Γ_with_the_longitudinal_shift_in_cm⁻¹": 329}, "structure": {"cell": {"a": 3.711, "c": 8.457}, "sites": [["Zr", "1a", 0, 0, 0], ["S", "2d", "1/3", "2/3", 0.1713]], "relaxed_in": "revPBE", "starting_structure": "a calculated one from the Materials Project"}, "notes_on_the_results": {"notes": ["Electronic permittivity ε∞, with the ions held: 7.64 in the plane of a and b and 2.24 along c, with a mean of 5.84. Well below the gap and above the vibrations, the mean gives a refractive index of 2.417, and the birefringence is 1.266, with the lower index for a field along c.", "Born charges in e, as means over directions: Zr +4.94 (principal values +0.93, +6.95 and +6.95), S −2.47 (principal values −3.47, −3.47 and −0.47).", "Static permittivity, with the ions free and the cell held: 40.8 in the plane of a and b and 2.35 along c, with a mean of 28.0. Of the 22.1 that the ions add to the mean, 22.1 comes from the vibration at 137 cm⁻¹ (kinetic energy 59% S and 41% Zr). The polar vibrations' mean frequency, weighted by what each adds and taken over inverse squares, is 138 cm⁻¹.", "Optical vibrations at Γ, without the longitudinal shift, in cm⁻¹: 137* (×2), 238 (×2), 300, 321*. Those marked * are infrared-active. The lowest one's kinetic energy is 59% S and 41% Zr, and the highest one's 59% S and 41% Zr. With the field that a long polar wave brings, the highest frequency in any direction is 329 cm⁻¹."], "on_the_method": {"caveats": ["Its layers, chains or molecules are all but unbound in this functional, so its volume probably depends on where the relaxation stopped."]}}, "run_times": {"this_calculation": ["Our DFT code, revPBE DFPT Γ-point phonons, permittivity and Born charges with their ground state (3 atoms, 243 k-points, 1,176-point k-mesh for the field's response in a reduced basis, 1,536-point k-mesh for the sum of the electric susceptibility): 58 s on 4 vCPUs (Intel Xeon)."]}}